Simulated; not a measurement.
{"formula": "CaSb10O10S6", "space_group": "C2/c", "property": "point defect", "of": {"defect": "Te on Sb's site", "site": ["Sb", "8f", 0.2261, 0.4095, 0.1324]}, "method": {"name": "DD-RSH-CAM supercell at one k-point, with the atoms held where r²SCAN left them after a search in PBEsol, and corrected for its size", "program": "VASP 6.6.1, with our DFT code for the band gap and the permittivities, and pydefect 0.10.1 for the correction", "known_error": "Seventeen donors' levels were 0.19 eV from measured ones on average, but the six deeper than 0.1 eV were 0.4 off and the worst 1.7."}, "notes": ["Only the nearest neighbours are listed, so longer bonds may be left out.", "In our tests on nine oxides of Zn, Cd or main-group metals, DD-RSH-CAM's gap was always wider than the measured one, by 0.7 eV on average. So this gap may be too wide, and levels may lie nearer one edge or both than is given.", "The remaining notes are on the crystal's structure and ground state.", "The gap in r²SCAN is typically 20 to 30% too narrow, by our tests."], "caution": "Some of these results are doubtful; see the notes after them.", "values": {"host_band_gap_eV": 2.89, "stable_charges": [1, -1], "transition_levels": [{"charges": "+1/-1", "above_valence_band_eV": 1.5, "below_conduction_band_eV": 1.39}]}, "structure": {"cell": {"a": 25.599, "b": 5.721, "c": 17.142, "beta": 117.58}, "sites": [["Ca", "4e", 0, 0.0513, 0.25], ["Sb", "8f", 0.0484, 0.4932, 0.9096], ["Sb", "8f", 0.0601, 0.056, 0.0836], ["Sb", "8f", 0.097, 0.3885, 0.7501], ["Sb", "8f", 0.1638, 0.1131, 0.4503], ["Sb", "8f", 0.2261, 0.4095, 0.1324], ["O", "8f", 0.0242, 0.1698, 0.4815], ["O", "8f", 0.0298, 0.3844, 0.1796], ["O", "8f", 0.0438, 0.1439, 0.6637], ["O", "8f", 0.0615, 0.2808, 0.8251], ["O", "8f", 0.0824, 0.2451, 0.3717], ["S", "8f", 0.1723, 0.0722, 0.3119], ["S", "8f", 0.1751, 0.2533, 0.6417], ["S", "8f", 0.2043, 0.4836, 0.9742]], "relaxed_in": "r²SCAN", "starting_structure": "a measured one from the Crystallography Open Database"}, "ground_state": {"method": "r²SCAN", "program": "our DFT code", "energy_above_hull_meV_per_atom": 0, "magnetic_order": "none"}, "notes_on_the_results": {"notes": ["The perfect crystal gains by a distortion that a defect or a carrier set off in another calculation, so it is probably unstable at 0 K, and these numbers are for the undistorted form.", "Charges from +1 to −1 were calculated, in a supercell of 108 atoms whose images lie 11.4 Å apart. There, at one mean-value k-point, away from Γ, VASP relaxed 14 defect structures with PBEsol, and then, with r²SCAN, the best at each charge that the defect held. A relaxation stops, often at its first step in the second functional, once it is predicted to gain under 4 meV more in the first or 8 meV in the second, and that gain is counted. One that runs out of steps may have up to 50 meV left. The size correction (after Kumagai and Oba) uses a static permittivity taken as 15 to 26 by axis. In our DFT code's perturbation theory with r²SCAN a polar vibration is too near zero in frequency to fix the permittivity, and that vibration is taken as real and very soft. Of three sites it is on the one that is lowest at a charge of +1, by 0.27 and 0.50 eV in PBEsol. Its other charges were started only there, and on another site its levels may differ. Of the five sites that Sb has, only three were calculated.", "VASP then ran DD-RSH-CAM on three of the defect's structures and on the perfect cell, with the atoms held. Those are the states that were stable in r²SCAN or might become so, and the hybrid hasn't tested any other charge. The valence-band top is the perfect cell's highest level, moved by r²SCAN's step from its k-point to the true top, and the gap of 2.9 eV is DD-RSH-CAM's by our DFT code. These values leave out spin–orbit coupling, which narrows the ground state's gap by 0.04 eV. DD-RSH-CAM's share of exact exchange falls from 100% at short range to 17% at long range, which is the inverse of the crystal's electronic permittivity, and is half way between at 0.4 Å.", "As the Fermi level rises through the gap, the defect's charge goes from +1 to −1. (+1/−1) lies 1.50 eV above the valence-band top and 1.39 eV below the conduction-band bottom. It takes more than one electron at once (negative U), and there the charge 0 lies 0.11 eV higher.", "Counting from the valence-band top, the study from r²SCAN's energies, in HSE06's gap of 2.5 eV, has (+1/−1) at 1.16 eV. That puts (+1/−1) 1.34 eV below HSE06's conduction-band bottom.", "At a charge of +1, it has 3 S at 2.31 to 2.64 Å, where Sb had 3 S at 2.38 to 2.54 Å, and lies 0.3 Å off the site. At a charge of −1, it has 2 S at 2.39 Å, where Sb had 3 S at 2.38 to 2.54 Å (of which 1 S is now 3.55 Å away), and lies 0.7 Å off the site."]}, "run_times": {"this_property": ["Our DFT code, r²SCAN DFPT permittivity and Born charges with their ground state (54 atoms, 24 k-points, further k-points of its own for the field's response): 6.2 min on 16 vCPUs (Intel Xeon).", "Our DFT code, RPA@r²SCAN dielectric matrix at one q-point with its ground state (54 atoms, 3 k-points, 4,641 empty bands, 100 eV screening cutoff): 31 min on 16 vCPUs (AMD EPYC).", "Our DFT code, DD-RSH-CAM single point (54 atoms, 5 k-points): 4.2 min on 32 vCPUs (AMD EPYC).", "Our DFT code, DD-RSH-CAM's screened stand-in single point with band energies (54 atoms, 5 k-points, bands at 4 k-points): 10 min on 32 vCPUs (AMD EPYC).", "Our DFT code, HSE06 single point with band energies (54 atoms, 5 k-points, bands at 4 k-points): 12 min on 32 vCPUs (AMD EPYC).", "Our DFT code, r²SCAN single point with band energies (54 atoms, 24 k-points, bands at 4 k-points): 27 s on 16 vCPUs (AMD EPYC).", "Our DFT code, r²SCAN DFPT Γ-point phonons, permittivity and Born charges with their ground state (54 atoms, 24 k-points, further k-points of its own for the field's response): 15 min on 16 vCPUs (AMD EPYC).", "Our DFT code, r²SCAN DFPT Γ-point phonons with their ground state (54 atoms, 60 k-points): 40 min on 16 vCPUs (AMD EPYC).", "pydefect, finite-size charge corrections, 15 runs: 2 to 4 s each on 4 vCPUs, summing to 40 s.", "Its runs, timed or not, include those on the perfect crystal, and the semilocal search for the defect's structures."]}}